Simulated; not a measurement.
{"formula": "Li4AuI5", "space_group": "R3m", "property": "spin–orbit splittings at the band edges", "method": {"name": "r²SCAN with spin–orbit coupling", "program": "dft", "known_error": "In our tests on 11 semiconductors with no atom heavier than tellurium, r²SCAN's split-off energies were typically 5% under the measured ones (in Carrier and Wei, arXiv:cond-mat/0403409), while its gaps are usually too narrow, and its spin splittings have had only one test against measurement (Sakano et al., arXiv:1205.3005)."}, "notes": ["The bands, and so the gap, were made self-consistent with spin–orbit coupling, with no atom moved.", "Coordinates of k are in the reciprocal axes of the conventional cell.", "The remaining notes are on the crystal's structure and ground state.", "In our tests on compounds of Rh, Ir, Pd, Pt or Au with oxygen or a halogen, the gap in r²SCAN+rVV10 was typically 30 to 50% narrower than HSE06's, which may itself be too wide.", "With spin–orbit coupling a gap in r²SCAN+rVV10 is usually too narrow, so it needn't be nearer the real one than the gap without."], "values": {"r²SCAN_gap_without_the_coupling_eV": 1.47, "r²SCAN_gap_with_the_coupling_eV": 1.35, "valence_top_at": "near k = (0.01, 0, 0.03)", "conduction_bottom_at": "near k = (0.01, 0, 0.03)", "valence_spin_splitting_meV": 0, "valence_spin_splitting_coefficient_α_eV_Å": "under 0.05", "conduction_spin_splitting_meV": 4, "conduction_spin_splitting_coefficient_α_eV_Å": 0.3}, "structure": {"cell": {"a": 4.527, "c": 54.523}, "sites": [["Li", "3a", 0, 0, 0], ["Li", "3a", 0, 0, 0.1997], ["Li", "3a", 0, 0, 0.3994], ["Li", "3a", 0, 0, 0.5999], ["Au", "3a", 0, 0, 0.7998], ["I", "3a", 0, 0, 0.0506], ["I", "3a", 0, 0, 0.2504], ["I", "3a", 0, 0, 0.4498], ["I", "3a", 0, 0, 0.6505], ["I", "3a", 0, 0, 0.8513]], "relaxed_in": "r²SCAN+rVV10", "starting_structure": "a calculated one from the Alexandria database"}, "ground_state": {"method": "r²SCAN+rVV10", "program": "dft", "energy_above_hull_meV_per_atom": 49, "magnetic_order": "none"}, "notes_on_the_results": {"notes": ["Without the coupling, neither edge is a threefold level that lies clear of the other bands, so no split-off energy is given.", "Spins at the valence edge: the band's two branches lie within 1 meV of each other. Near Γ they have no splitting that is linear in k, or one with a coefficient under 0.05 eV Å.", "Spins at the conduction edge: the band's two branches lie 4.4 meV apart. The edge lies 0.008 Å⁻¹ from Γ, where time reversal makes them meet, and 1.0 meV lower than the band there. Near Γ they part by 2αk, with a linear coefficient α of 0.30 eV Å across [0 0 1] and next to nothing along it. The spins circle round the point at right angles to k, in Rashba's pattern. Their component along any one axis makes up at most 50% of their squared length, with each direction of k weighted by its splitting squared. Rashba's pattern makes up 100% of the spins' squared length, with the same weights."]}, "run_times": {"this_property": ["r²SCAN single point, 2 runs (10 atoms): 10 s (25 k-points) and 21 s (128 k-points) on 4 vCPUs (Intel Xeon).", "r²SCAN single point with band energies, 3 runs (10 atoms, 25 k-points): from 14 s (bands at 8 k-points) to 24 s (bands at 35 k-points) on 4 vCPUs (Intel Xeon), summing to 53 s.", "r²SCAN+SOC single point with band energies (10 atoms, 25 k-points, with a search for the band edges over many further k-points): 52 s on 16 vCPUs (Intel Xeon).", "Together these used 19 vCPU-minutes."]}}